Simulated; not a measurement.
{"formula": "La6CoI10", "space_group": "P-1", "property": "orbital make-up of the electronic states", "method": {"name": "r²SCAN+rVV10, with Löwdin's projections of the states", "program": "our DFT code", "known_error": "In our tests on 61 crystals, our DFT code and VASP agreed within 0.05 eV on a centre and 1 point on a share nine times in ten, but another choice of orbitals often changes a share by 10 to 60% of itself, and typically moves a centre by 0.1 eV, or by 0.3 for an early metal's d and 0.7 for a metal's p."}, "notes": ["Our DFT code projects the states on free atoms' orbitals, made orthogonal by Löwdin's method, and our own script averages over energy, so counts and shares are approximate.", "A shell's centre is the mean energy of the middle 80% of its filled states, over all its element's atoms, and its marks are the means around their 10% and 90% points. Its count includes its share of the bonds, so a formally empty shell has one too.", "Energies are from the valence-band top, and states are counted down to −12 eV, or −17 for La 5d and I 5p. A shell may have gaps between its marks, so its centre is a mean and needn't be a level. Weight in a distant band can pull a mark far out, and the centre too.", "The shares of the highest filled and the lowest empty state are means over any states that are degenerate with them. Those within 0.3 eV can differ, since a flatter band nearby can outweigh that state.", "The rest of the states lies in shells that aren't named, such as most elements' outer s, or in no orbital, as between the atoms. Most metals' empty p shells aren't projected on, so their neighbours' counts and shares take in part of that weight.", "The d shell of La is wide enough to take in part of the neighbours' states, so its weight in the filled states can be too high.", "The f shell of La is empty in the free atom, so its count is mixed in from other states, and its weight in the filled states depends much on the projection.", "r²SCAN puts the empty f levels of La too low, so their share of the lowest empty states can be too high.", "These states are calculated without spin–orbit coupling, which would split I 5p.", "The remaining notes are on the crystal's structure and ground state.", "The ground state leaves out spin–orbit coupling, which may narrow or close its gap.", "Without a U, the gap in r²SCAN+rVV10 of a compound with moments on an open d shell can be several times too narrow.", "r²SCAN+rVV10 can choose the wrong magnetic order, or give one to a crystal that really has none.", "r²SCAN puts the magnetic metals Cr, Fe and Co too low in energy beside many of their compounds, so this crystal's energy above the hull may be too high."], "values": {"filled_shells": {"La 5d": {"electrons_per_atom": 2.0, "centre_eV": -2.71, "lower_mark_eV": null, "upper_mark_eV": -0.2}, "La 4f": {"electrons_per_atom": 0.2, "centre_eV": -2.34, "lower_mark_eV": -4.3, "upper_mark_eV": -0.2}, "Co 3d": {"electrons_per_atom": 7.7, "centre_eV": -1.9, "lower_mark_eV": -2.4, "upper_mark_eV": -1.3}, "I 5p": {"electrons_per_atom": 5.3, "centre_eV": -4.04, "lower_mark_eV": -5.1, "upper_mark_eV": -3.1}}, "shares_within_0.3_eV_of_the_valence_band_top_percent": {"La 5d": 72, "I 5p": 6, "La 4f": 5, "the rest": 16}, "shares_within_0.3_eV_of_the_conduction_band_bottom_percent": {"La 5d": 66, "La 4f": 11, "Co 3d": 8, "I 5p": 6, "the rest": 8}, "shares_of_the_highest_filled_state_percent": {"La 5d": 69, "I 5p": 9, "La 4f": 6, "the rest": 16}, "shares_of_the_lowest_empty_state_percent": {"La 5d": 68, "La 4f": 10, "Co 3d": 9, "I 5p": 7, "the rest": 6}}, "structure": {"cell": {"a": 8.004, "b": 9.81, "c": 10.037, "alpha": 108.48, "beta": 106.33, "gamma": 97.1}, "sites": [["La", "2i", 0.0238, 0.9055, 0.7014], ["La", "2i", 0.1107, 0.7672, 0.0366], ["La", "2i", 0.3649, 0.1797, 0.1363], ["Co", "1a", 0, 0, 0], ["I", "2i", 0.0882, 0.812, 0.3684], ["I", "2i", 0.1996, 0.6315, 0.727], ["I", "2i", 0.2715, 0.4717, 0.0863], ["I", "2i", 0.3781, 0.2782, 0.4721], ["I", "2i", 0.449, 0.0929, 0.8139]], "relaxed_in": "r²SCAN+rVV10", "starting_structure": "a guess, made by putting other elements into another crystal's structure, and relaxing or resizing it with learned potentials"}, "ground_state": {"method": "r²SCAN+rVV10", "program": "our DFT code", "energy_above_hull_meV_per_atom": 15, "magnetic_order": "antiferromagnetic"}, "notes_on_the_results": {"notes": ["Part of La 5d lies far down, among the s bands, which pull its lower mark down to −7.9 eV, so that isn't given as a value."]}, "run_times": {"this_property": ["Our DFT code, r²SCAN+rVV10 single point with density of states (34 atoms, 3×3×3 k-mesh, 180-point k-mesh for the density of states, spin-polarised): 18 min on 16 vCPUs (Intel Xeon)."]}}